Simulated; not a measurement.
{"formula": "ErRhSn", "space_group": "P-62m", "property": "optical response and colour of a metal", "method": {"name": "r²SCAN", "program": "our DFT code", "known_error": "In our tests on 21 metals, its reflectance near 633 nm missed the measured one by 4 percentage points in the median, but by 19 to 28 in copper, TiN and AuAl₂, and in an earlier test by 38 in VN."}, "notes": ["The spectrum is that of independent particles, without local fields or spin–orbit coupling. The free electrons' damping isn't calculated, but taken as 0.1 eV. The transitions between bands are smeared by 0.1 eV, and their lifetimes, which would smooth peaks and dips, are left out.", "A reflectance is a flat surface's at normal incidence, and the colour is that of its mirror reflection in daylight. They and ε are means over polarisations. The film is free-standing and has that mean ε, and the sunlight is AM1.5G. The sphere is far smaller than the wavelength, and a value for a range is a mean over photon energy. The dip is the lowest clear local minimum from 390 to 750 nm, and its place is only rough.", "The 4f electrons of Er are held in the core, so every transition from or to them is missing.", "The lowest plasmon is taken as the first energy at which ε₁ rises through zero with an ε₂ under 2, or under 5 if that zero is sharp. The strongest peak of energy loss can lie far higher. Over 8 eV ε₁ often grazes zero, so the plasmon can be many eV wide, and another zero could have counted. Its energy hasn't been tested against measurement.", "The remaining notes are on the crystal's structure and ground state.", "Er is calculated as trivalent, with its 4f electrons held in the core, so their moment and levels are left out. Its PAW file is pslibrary's, regenerated with an added f projector that was set by agreement with VASP.", "The ground state's values with spin–orbit coupling are our DFT code's without it, plus the changes that VASP finds in r²SCAN, since our DFT code can't add it with our PAW files that hold 4f electrons in the core."], "caution": "The crystal's structure or ground state is in some doubt; see the notes after the results.", "values": {"unscreened_plasma_energy_of_free_electrons_eV": 3.41, "least_unscreened_plasma_energy_over_polarisations_eV": 2.91, "polarisation_of_plasmon_and_onset": "along c", "lowest_plasmon_eV": 15.3, "interband_onset_eV": null, "reflectance_percent": {"450 nm": 47, "550 nm": 47, "633 nm": 44, "650 nm": 44}, "permittivity_at_633_nm": {"ε1": 9.4, "ε2": 14}, "dip_in_reflectance": {"wavelength_nm": 700, "reflectance_percent": 43}, "interband_ε2": {"0.5 eV": 41, "0.75 eV": 26, "1 eV": 16, "1.25 eV": 16, "1.5 eV": 18, "2 eV": 14, "3 eV": 15, "5 eV": 9.4}, "colour_CIELAB": {"L*": 74, "a*": -3, "b*": 0, "C*": 3}, "sunlight_absorbed_by_an_opaque_piece_percent": 50, "daylight_through_a_10_nm_film_percent": 25, "width_of_hyperbolic_range_eV": 0.0, "absorption_of_a_small_sphere_in_water_um2_per_um3": {"400 to 700 nm": 12, "700 to 1350 nm": 6.1}, "mean_interband_ε2_from_800_to_2500_nm": 21}, "structure": {"cell": {"a": 7.556, "c": 3.713}, "sites": [["Er", "3f", 0.4034, 0, 0], ["Rh", "1a", 0, 0, 0], ["Rh", "2d", "1/3", "2/3", 0.5], ["Sn", "3g", 0.7347, 0, 0.5]], "relaxed_in": "r²SCAN", "starting_structure": "a measured one from the Crystallography Open Database"}, "ground_state": {"method": "r²SCAN", "program": "our DFT code", "energy_above_hull_meV_per_atom": 0, "magnetic_order_without_4f_moments": "none"}, "notes_on_the_results": {"notes": ["The free electrons' plasma energy is 3.41 eV (2.9 across c and 4.2 along c). The plasmon is given for light polarised along c, where the crystal conducts best. That polarisation's ε₁ first rises through zero at 1.51 eV, but with an ε₂ of 18 that is too damped to count as a plasmon. The lowest zero that is sharp, or has little loss, is the plasmon at 15.30 eV.", "Up to 8 eV, the mean ε₂ of the transitions between bands has a local peak of 20 at 2.4 eV. For light polarised along c, the ε₂ of the transitions between bands is already over 1 at 0.3 eV, the lowest energy that is looked at, so no onset is given. A clear window, in which it stays under 1 just above the plasmon, is looked for only where the plasmon lies under 5 eV.", "At 633 nm, depending on the polarisation, it reflects 43% across c and 46% along c, a contrast of 3 points.", "Between 0.5 and 5 eV, a small sphere of it in water absorbs with its most prominent peak at 0.87 eV, where its cross-section for each volume is 7.2 μm² per μm³ and ε is −2.3 + 9.4i for the polarisation that absorbs most. By 5 eV that cross-section has risen further, to 56. The sphere's plasmon needs ε₁ near −3.5 and a small ε₂.", "From 0.90 eV to 1.51 eV, ε₁ is negative for one polarisation and positive for another, and that is the widest of several such stretches. But to count as hyperbolic it has to be larger in size than ε₂ in both, and no such range is 0.05 eV wide. Within that stretch it comes nearest at 1.00 eV, where ε is 6.5 + 10i across c and −14 + 32i along c.", "The remaining notes are on the crystal's structure and ground state.", "Learned potentials relaxed some other structures of this formula and put them higher, and DFT didn't calculate them, so one may still be lower."]}, "run_times": {"this_property": ["Our DFT code, r²SCAN single point with independent-particle optics (9 atoms, 432 k-points, 83 empty bands): 48 min on 4 vCPUs (AMD EPYC)."]}}